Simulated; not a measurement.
{"formula": "Na2SrHgSb2", "space_group": "Pmc2_1", "property": "Mössbauer parameters", "of": {"nucleus": "121Sb"}, "method": {"name": "r²SCAN+rVV10", "program": "dft", "known_error": "In our tests its isomer shifts missed 16 measured ones by 0.5 mm/s on average, and its quadrupole couplings missed 83 measured ones of various elements, three of them Sb's, by 10% in the median."}, "notes": ["The parameters are for atoms at rest. Velocities are for the γ ray of 37.13 keV. The coupling is eQVzz, for the ground level's tabulated quadrupole moment Q of −543 mb (Stone, IAEA, INDC(NDS)-0833, 2021). A site's number counts its element's sites in the structure's order.", "The isomer shift is against InSb, from the density at the nucleus by a straight line that is fitted to the measured shifts of 16 sites. In our tests that line put InSb itself at +0.47 mm/s, and not at zero. How well it ranks similar crystals hasn't been tested.", "Spin–orbit coupling is left out, which can move the gradients at and beside Hg and Sb. In our tests it moved some heavy elements' by next to nothing, and Bi's in Bi₂Se₃ by over half.", "Where the asymmetry is near 1, the signs and Vzz's axis say little.", "The remaining notes are on the crystal's structure and ground state.", "With spin–orbit coupling a gap in r²SCAN+rVV10 is usually too narrow, so it needn't be nearer the real one than the gap without."], "caution": "The crystal's structure or ground state is in some doubt; see the notes after the results.", "values": {"sites": {"Sb1": {"isomer_shift_mm_per_s": 0.45, "quadrupole_coupling_mm_per_s": 11.86, "Vzz_1e21_V_per_m2": -27.1, "asymmetry": 0.57, "Vzz_axis": "at 87° to its shortest bond (to Hg)"}, "Sb2": {"isomer_shift_mm_per_s": 0.8, "quadrupole_coupling_mm_per_s": 10.66, "Vzz_1e21_V_per_m2": -24.3, "asymmetry": 0.92, "Vzz_axis": "along a"}}, "mean_isomer_shift_mm_per_s": 0.63}, "structure": {"cell": {"a": 4.741, "b": 9.076, "c": 8.077}, "sites": [["Na", "2a", 0, 0.1682, 0], ["Na", "2b", 0.5, 0.076, 0.3272], ["Sr", "2a", 0, 0.4451, 0.3735], ["Hg", "2b", 0.5, 0.3129, 0.7137], ["Sb", "2a", 0, 0.1531, 0.6173], ["Sb", "2b", 0.5, 0.3713, 0.0902]], "relaxed_in": "r²SCAN+rVV10", "starting_structure": "a calculated one from the Alexandria database"}, "ground_state": {"method": "r²SCAN+rVV10", "program": "dft", "energy_above_hull_meV_per_atom": 0, "magnetic_order": "none"}, "notes_on_the_results": {"notes": ["By Löwdin's projections, Sb1's valence shell holds 1.73 s and 4.40 p electrons, of which the p orbital along the axis of Vzz holds 1.62 electrons, and the two across it 1.39 each on average; Sb2's valence shell holds 1.60 s and 4.26 p electrons, of which the p orbital along the axis of Vzz holds 1.51 electrons, and the two across it 1.38 each on average. These counts move charge from anions to cations, so they compare only between sites with like neighbours, and to about 0.03 electron. In our tests such counts followed large changes of a gradient, but not always those of about 10%. In a few test crystals an s electron was worth about −19 mm/s of shift, and a p electron +1.", "The remaining notes are on the crystal's structure and ground state.", "In r²SCAN+rVV10, a gap as narrow as this crystal's is often half the real one, or less."]}, "run_times": {"this_property": ["r²SCAN+rVV10 single point with electric field gradients (12 atoms, 108 k-points): 30 s on 4 vCPUs (AMD EPYC).", "r²SCAN+rVV10 single point (12 atoms, 108 k-points): 41 s on 4 vCPUs (AMD EPYC).", "Together these used 4.7 vCPU-minutes."]}}